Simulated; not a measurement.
{"formula": "Cs4Ge2S7", "space_group": "C2/c", "property": "electric field gradients and quadrupole couplings", "method": {"name": "r²SCAN+rVV10", "program": "dft", "known_error": "In our tests on 74 crystals, 83 quadrupole couplings of various elements lay typically 10% from the measured ones, and within 25% four times in five, though small ones can be far off."}, "notes": ["The gradients are for atoms at rest. Vzz is the tensor's principal value of largest size. A coupling is the size of eQVzz/h, for the isotope's tabulated quadrupole moment Q (Stone, IAEA, INDC(NDS)-0833, 2021). A site's number counts its element's sites in the structure's order.", "The remaining notes are on the crystal's structure and ground state.", "The gap in r²SCAN+rVV10 is typically 20 to 30% too narrow, by our tests."], "caution": "Some of these results are doubtful; see the notes after them.", "structure": {"cell": {"a": 14.434, "b": 7.177, "c": 16.794, "beta": 103.44}, "sites": [["Cs", "8f", 0.0973, 0.2344, 0.4286], ["Cs", "8f", 0.2391, 0.2749, 0.1452], ["Ge", "8f", 0.0426, 0.2556, 0.6554], ["S", "4e", 0, 0.9405, 0.25], ["S", "8f", 0.0629, 0.4727, 0.2311], ["S", "8f", 0.0735, 0.2691, 0.9516], ["S", "8f", 0.1854, 0.2079, 0.6407]], "relaxed_in": "r²SCAN+rVV10", "starting_structure": "a guess, made by putting other elements into another crystal's structure, and relaxing or resizing it with learned potentials"}, "values": {"sites": {"Cs1": {"Vzz_1e21_V_per_m2": 6.13, "asymmetry": 0.46, "isotope": "133Cs", "quadrupole_coupling_size_MHz": 0.509, "highest_NQR_line_MHz": 0.107}, "Cs2": {"Vzz_1e21_V_per_m2": -2.39, "asymmetry": 0.68, "isotope": "133Cs", "quadrupole_coupling_size_MHz": 0.198, "highest_NQR_line_MHz": 0.04}, "Ge": {"Vzz_1e21_V_per_m2": -9.86, "asymmetry": 0.88, "isotope": "73Ge", "quadrupole_coupling_size_MHz": 46.7, "highest_NQR_line_MHz": 7.28}, "S1": {"Vzz_1e21_V_per_m2": -15.6, "asymmetry": 0.59, "Vzz_axis": "at 89° to its shortest bond (to Ge)", "isotope": "33S", "quadrupole_coupling_size_MHz": 26.1, "highest_NQR_line_MHz": 13.8}, "S2": {"Vzz_1e21_V_per_m2": 22.9, "asymmetry": 0.88, "Vzz_axis": "towards a neighbouring S", "isotope": "33S", "quadrupole_coupling_size_MHz": 38.4, "highest_NQR_line_MHz": 21.5}, "S3": {"Vzz_1e21_V_per_m2": 17.0, "asymmetry": 0.16, "Vzz_axis": "towards a neighbouring Ge", "isotope": "33S", "quadrupole_coupling_size_MHz": 28.6, "highest_NQR_line_MHz": 14.4}, "S4": {"Vzz_1e21_V_per_m2": 16.6, "asymmetry": 0.19, "Vzz_axis": "towards a neighbouring Ge", "isotope": "33S", "quadrupole_coupling_size_MHz": 27.9, "highest_NQR_line_MHz": 14.0}}}, "ground_state": {"method": "r²SCAN+rVV10", "program": "dft", "energy_above_hull_meV_per_atom": 1, "magnetic_order": "none"}, "notes_on_the_results": {"notes": ["By Löwdin's projections, S2's p orbital along the axis of Vzz holds 1.04 electrons, and the two across it 1.63 each on average; S3's p orbital along the axis of Vzz holds 1.26 electrons, and the two across it 1.70 each on average; S4's p orbital along the axis of Vzz holds 1.26 electrons, and the two across it 1.70 each on average. These counts move charge from anions to cations, so they compare only between sites with like neighbours, and to about 0.03 electron. In our tests such counts followed large changes of a gradient, but not always those of about 10%.", "Where the asymmetry is near 1, Vzz's sign and axis say little."]}, "run_times": {"this_property": ["r²SCAN+rVV10 single point with electric field gradients (26 atoms, 48 k-points): 19 s on 16 vCPUs (AMD EPYC).", "r²SCAN+rVV10 single point (26 atoms, 48 k-points): 45 s on 16 vCPUs (Intel Xeon).", "Together these used 17 vCPU-minutes."]}}